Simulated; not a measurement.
{"formula": "KRa2Cr2F11", "space_group": "I4/mmm", "property": "refractive index and optical absorption", "method": {"name": "r²SCAN+U by independent particles, moved to HSE06's gap, without excitons, local fields, phonons or spin–orbit coupling", "program": "dft", "known_error": "We have no test on magnets, and in our tests on 54 other crystals with direct gaps over 1.2 eV, it missed the refractive index measured below the gap by 3% on average."}, "notes": ["In a magnet one shift for all transitions is crude, and those within an ion's own shell, which colour many such crystals, are missing.", "The onsets share the error of HSE06's gap. In our tests on 44 magnetic insulators of 3d metals, HSE06 missed the measured gap, mostly an edge of absorption, by 0.7 eV on average, and was usually too wide.", "Coordinates of k are in the reciprocal axes of the conventional cell.", "The remaining notes are on the crystal's structure and ground state.", "Nearly all the compounds of Ra from which the hull is built are copies of like elements' compounds, so a missing competing phase is likelier than usual.", "In our tests on five chlorides and bromides, the gap in r²SCAN with a U was up to 1.5 eV too narrow. We have tested no fluoride, whose gap may be several eV too narrow.", "r²SCAN+U can choose the wrong magnetic order, or give one to a crystal that really has none."], "caution": "Some of these results are doubtful; see the notes after them.", "values": {"refractive_index_at_long_wavelengths": 1.49, "electronic_permittivity": 2.21, "refractive_index_at_589_nm": 1.5, "refractive_index_at_589_nm_by_polarisation": {"across c": 1.5, "along c": 1.49}, "birefringence_at_long_wavelengths": 0.009, "birefringence_at_589_nm": 0.009, "abbe_number": 81, "onset_of_direct_absorption_at_1_per_μm_eV": 6.88, "onset_above_band_gap_eV": 1.03, "onset_of_direct_absorption_at_10_per_μm_eV": 6.91, "direct_absorption_at_589_nm_per_μm": 0, "efficiency_of_an_ideal_solar_cell_0.5_μm_thick_by_direct_absorption_percent": 0.0}, "structure": {"cell": {"a": 5.998, "c": 15.449}, "sites": [["K", "2a", 0, 0, 0], ["Ra", "4d", 0, 0.5, 0.25], ["Cr", "4e", 0, 0, 0.3781], ["F", "2b", 0, 0, 0.5], ["F", "4e", 0, 0, 0.254], ["F", "16m", 0.2255, 0.2255, 0.3716]], "relaxed_in": "r²SCAN+U (U = 1 eV on Cr)", "starting_structure": "a guess, made by putting other elements into a structure that a learned potential had relaxed, and scaling its cell"}, "ground_state": {"method": "r²SCAN+U", "program": "dft", "energy_above_hull_meV_per_atom": 19, "magnetic_order": "antiferromagnetic"}, "notes_on_the_results": {"notes": ["Every transition is moved up by 1.78 eV, which makes the least direct gap 5.93 eV, as in HSE06. The band gap in HSE06 is 5.85 eV, and without phonons nothing is absorbed between the two.", "The transition across r²SCAN+U's least direct gap, at the zone-boundary point k = (0, 0, 1), is forbidden or nearly so: its Kane energy 2|p|²/m is under 0.01 eV. The first transition at that point whose mean Kane energy is 1 eV or more lies 3.01 eV higher.", "Direct absorption that is under 1 per μm, but can still matter in a thick piece, begins at the least direct gap of 5.93 eV.", "Some polarisation reaches 1 per μm at 6.86 eV, but from 7.02 to 8.24 eV none does, and only at 8.34 eV do they all. By axis, it is first reached at 8.24 eV across c and 6.86 eV along c. In between, the strongest absorption falls back to 0.00 per μm, at 7.21 eV.", "Up to 13 eV, the mean ε₂, smoothed by 0.1 eV, has 5 peaks, of which the lowest in energy and the most prominent are 0.28 at 6.9 eV, 2.3 at 10.0 eV, 1.2 at 11.1 eV and 1.4 at 11.9 eV.", "A weaker band lies below the main absorption, and the onset at 1 per μm may be either's."]}, "run_times": {"this_property": ["HSE06 single point with band energies (16 atoms, 32 k-points, bands at 2 k-points, spin-polarised): 50 s on 32 vCPUs (Intel Xeon).", "r²SCAN+U single point with independent-particle optics, 2 runs (16 atoms, 147 k-points, spin-polarised): 3.0 min (1 k-point for the optics, 51 empty bands) and 22 min (76 empty bands, k·p interpolation between the k-points) on 4 vCPUs (Intel Xeon).", "Together these used 2.1 vCPU-hours."]}}